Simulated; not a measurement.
{"material": "amorphous Hf₆₅Al₂₈Zr₇ oxide", "family": "amorphous high-κ oxides", "design": {"base": "Hf", "second": "Zr", "second_percent": 7, "third": "Al", "third_percent": 28, "fourth": null, "fourth_percent": 0, "nitrogen": 0}, "nominal_atomic_percent": {"Al": 9.79, "Hf": 22.73, "O": 65.03, "Zr": 2.45}, "method": "One cell of this glass, which learned potentials quenched from the melt and DFT then relaxed. One cell's values scatter about the glass's. Springs kept the hot anions from pairing. So fast a quench leaves more disorder than a real glass has, and the composition may really crystallise or unmix. VASP then calculated the cells in r²SCAN+rVV10 at one k-point, without spin. A cell counts as relaxed if no force is over 0.15 eV/Å. A learned potential proposes how the ions follow a strain or a field, and directions in which it slides are pinned. That can leave one cell's modulus a fifth too high. The moduli are Voigt's averages, an upper bound. Neighbours are counted within 1.32 times the cation's usual distance to its three nearest anions, and their means are over the cations. The mean bond length averages each kind of bond's median. The formation energy is from the elements' crystals and molecules, whose runs had their own cutoff and k-meshes, with no correction. The electrons' responses are plain r²SCAN's. The spectrum is of independent electrons on a finer mesh, with the empty bands raised by HSE06's shift. Tauc's line is fitted where α is 30,000 to 200,000 per cm, and no gap is given where it ends well below the cells' lowest transitions. The index is at 633 nm, from ε∞ in a finite field, with that spectrum's dispersion.", "check_against_measurements": {"summary": "Against measurements on dense films and bulk glasses of oxides and oxynitrides, this method's mean error, and its root-mean-square error in a change, were: density 1% low and 5% (45 cases); Young's modulus 18% low and 21% (29 cases); index 1% high and 3% (34 cases); dielectric constant κ 3% low and 37% (76 cases); Tauc gap 13% low and 23% (31 cases, and 1 with no value). Over amorphous materials of all sorts, they were 1% high and 2% for 50 bond lengths, and 1% high and 13% for 53 coordination numbers. No formation energy or thermal conductivity was compared.", "properties": {"density": {"bar": "met", "least_change_taken_as_resolved": "12%"}, "Young's modulus": {"bar": "missed, with an error in a change of 21% (23% among films), against a bar of 11% and 64% for predicting no change", "least_change_taken_as_resolved": "26%"}, "refractive index": {"bar": "missed, with an error in a change of 4.1% among films, against a bar of 3.5% and 19% for predicting no change", "least_change_taken_as_resolved": "7%"}, "dielectric constant κ": {"bar": "missed, with an error in a change of 37% (45% among films), against a bar of 15% and 90% for predicting no change", "least_change_taken_as_resolved": "57%"}, "Tauc gap": {"bar": "missed, with an error in a change of 23%, against a bar of 9% and 39% for predicting no change", "least_change_taken_as_resolved": "26%"}, "mean bond length": {"bar": "missed, with an error in a change of 2.7% among films, against a bar of 2% and 22% for predicting no change", "least_change_taken_as_resolved": "4%"}, "mean coordination number": {"bar": "missed, with an error in a change of 13% (15% among films), against a bar of 10% and 69% for predicting no change", "least_change_taken_as_resolved": "17%"}}}, "atoms_in_the_cell": {"Al": 10, "Hf": 23, "O": 65, "Zr": 2}, "density_g_per_cm3": 7.995, "youngs_modulus_gpa": 144.857, "mean_coordination": 6.086, "mean_bond_length_angstrom": 2.047, "formation_energy_ev_per_atom": -3.591, "static_dielectric_constant": 17.853, "refractive_index": 2.025, "tauc_gap_ev": 5.628, "bulk_modulus_gpa": 131.376, "shear_modulus_gpa": 55.027, "electronic_dielectric_constant": 3.992, "hse06_gap_between_levels_at_gamma_ev": 5.456, "failures": [], "structure_from_the_learned_potential": {"cubic_cell_side_angstrom": 10.527, "positions_angstrom": {"Al": [[3.604, 5.452, 9.676], [3.837, 4.139, 7.341], [3.123, 8.625, 9.279], [10.113, 1.437, 5.785], [1.274, 6.638, 7.997], [6.035, 2.151, 2.79], [1.439, 1.839, 9.451], [5.443, 5.624, 3.5], [6.865, 4.52, 1.727], [0.993, 6.993, 0.471]], "Hf": [[6.281, 9.726, 9.217], [4.259, 2.749, 10.52], [3.142, 0.307, 1.632], [4.063, 0.909, 7.916], [9.944, 6.834, 3.192], [1.018, 9.966, 3.826], [9.936, 4.465, 0.075], [10.268, 9.588, 0.022], [7.838, 7.312, 0.886], [8.162, 9.868, 3.453], [0.766, 3.97, 7.205], [2.756, 6.867, 5.324], [6.689, 1.618, 6.036], [9.388, 3.177, 3.587], [3.422, 2.327, 4.869], [2.39, 5.175, 2.446], [6.936, 4.122, 9.021], [4.549, 9.878, 4.62], [8.106, 4.976, 5.832], [8.938, 1.396, 8.466], [0.945, 9.537, 7.405], [8.565, 1.527, 1.024], [8.711, 7.031, 8.162]], "O": [[4.432, 9.454, 8.434], [5.312, 1.615, 4.349], [10.107, 7.704, 1.32], [0.591, 5.403, 1.5], [8.104, 5.702, 9.73], [8.547, 3.026, 9.963], [7.669, 2.96, 2.305], [6.48, 5.896, 4.823], [0.293, 6.146, 9.545], [3.642, 9.411, 0.32], [10.446, 7.754, 7.505], [10.514, 3.119, 5.319], [3.836, 6.268, 3.557], [7.767, 0.494, 9.902], [2.746, 0.736, 3.66], [4.869, 2.714, 6.631], [2.437, 5.206, 8.388], [6.849, 8.094, 8.094], [2.506, 3.425, 6.295], [1.286, 6.389, 3.796], [6.12, 0.355, 7.433], [3.34, 4.572, 0.658], [9.263, 5.172, 4.142], [2.444, 1.739, 0.432], [2.104, 0.202, 8.59], [9.985, 8.698, 4.036], [6.139, 3.732, 0.336], [5.965, 6.248, 1.828], [4.819, 4.366, 8.904], [3.067, 2.559, 8.7], [1.353, 8.458, 9.923], [9.899, 10.055, 8.453], [10.043, 2.975, 1.676], [6.223, 8.48, 0.371], [4.644, 1.769, 1.745], [2.328, 8.758, 4.685], [7.462, 2.73, 7.689], [5.632, 3.988, 2.987], [2.412, 8.0, 7.616], [0.753, 0.124, 5.768], [8.738, 8.314, 9.873], [4.208, 5.728, 6.431], [9.464, 4.977, 7.373], [1.286, 9.991, 1.821], [7.76, 3.116, 4.953], [7.086, 0.682, 2.363], [7.93, 7.973, 2.779], [4.032, 7.111, 9.796], [2.543, 7.036, 1.358], [1.298, 5.867, 6.352], [2.695, 3.563, 3.509], [3.56, 0.478, 6.004], [0.162, 1.99, 7.542], [8.135, 7.041, 6.193], [5.15, 1.17, 9.655], [6.765, 5.336, 7.427], [6.635, 10.051, 4.796], [9.195, 10.224, 1.614], [10.367, 1.121, 10.215], [0.662, 3.524, 9.374], [4.622, 8.117, 5.516], [8.436, 5.441, 1.63], [8.592, 0.872, 6.465], [4.42, 9.329, 2.708], [9.645, 1.032, 3.958]], "Zr": [[4.444, 7.8, 1.339], [5.968, 7.027, 6.518]]}}, "structure_relaxed_by_dft": {"cubic_cell_side_angstrom": 10.515, "positions_angstrom": {"Al": [[3.606, 5.449, 9.667], [3.83, 4.139, 7.329], [3.123, 8.622, 9.26], [10.108, 1.442, 5.785], [1.278, 6.637, 7.994], [6.028, 2.141, 2.793], [1.43, 1.834, 9.433], [5.424, 5.604, 3.506], [6.86, 4.515, 1.736], [0.994, 6.985, 0.472]], "Hf": [[6.275, 9.704, 9.203], [4.252, 2.75, 10.512], [3.133, 0.311, 1.626], [4.063, 0.914, 7.911], [9.917, 6.813, 3.179], [1.0, 9.982, 3.816], [9.923, 4.461, 0.073], [10.266, 9.575, 0.025], [7.833, 7.3, 0.874], [8.159, 9.836, 3.457], [0.765, 3.974, 7.205], [2.745, 6.872, 5.321], [6.687, 1.607, 6.022], [9.376, 3.174, 3.579], [3.423, 2.325, 4.871], [2.382, 5.176, 2.446], [6.933, 4.122, 9.01], [4.527, 9.876, 4.614], [8.092, 4.949, 5.837], [8.928, 1.395, 8.452], [0.954, 9.524, 7.385], [8.552, 1.518, 1.018], [8.703, 7.028, 8.144]], "O": [[4.43, 9.444, 8.412], [5.303, 1.594, 4.343], [10.095, 7.694, 1.31], [0.581, 5.399, 1.506], [8.098, 5.703, 9.732], [8.538, 3.021, 9.943], [7.664, 2.956, 2.302], [6.472, 5.862, 4.826], [0.293, 6.137, 9.536], [3.641, 9.412, 0.308], [10.437, 7.747, 7.489], [10.485, 3.127, 5.335], [3.824, 6.259, 3.557], [7.76, 0.486, 9.878], [2.742, 0.733, 3.657], [4.861, 2.718, 6.609], [2.435, 5.203, 8.386], [6.843, 8.083, 8.073], [2.499, 3.417, 6.293], [1.279, 6.385, 3.794], [6.121, 0.358, 7.429], [3.342, 4.574, 0.664], [9.255, 5.154, 4.149], [2.439, 1.739, 0.426], [2.106, 0.199, 8.586], [9.977, 8.691, 4.015], [6.134, 3.74, 0.34], [5.956, 6.232, 1.836], [4.816, 4.36, 8.893], [3.064, 2.564, 8.69], [1.359, 8.433, 9.896], [9.903, 10.049, 8.439], [10.033, 2.963, 1.668], [6.219, 8.463, 0.371], [4.645, 1.761, 1.74], [2.299, 8.762, 4.691], [7.455, 2.741, 7.659], [5.622, 3.97, 2.995], [2.42, 7.992, 7.598], [0.758, 0.139, 5.763], [8.723, 8.31, 9.853], [4.198, 5.722, 6.422], [9.446, 4.977, 7.387], [1.276, 9.981, 1.803], [7.745, 3.095, 4.934], [7.086, 0.684, 2.375], [7.921, 7.945, 2.782], [4.027, 7.11, 9.787], [2.537, 7.032, 1.359], [1.291, 5.859, 6.352], [2.677, 3.556, 3.508], [3.547, 0.481, 6.004], [0.171, 1.987, 7.545], [8.131, 7.026, 6.171], [5.159, 1.18, 9.638], [6.767, 5.348, 7.434], [6.626, 10.023, 4.792], [9.166, 10.191, 1.608], [10.353, 1.119, 10.207], [0.666, 3.516, 9.37], [4.605, 8.107, 5.493], [8.434, 5.432, 1.647], [8.59, 0.867, 6.45], [4.398, 9.318, 2.703], [9.657, 1.032, 3.949]], "Zr": [[4.443, 7.799, 1.335], [5.965, 7.03, 6.494]]}}, "run_times": ["melt and quench on the learned potential PET-MAD-S 1.6 (with VASP's single points, to correct its pressure), 6 runs (100 to 103 atoms): 4,215 to 7,000 s each on 4 vCPUs (AMD EPYC, Intel Xeon).", "r²SCAN+rVV10 relaxation in VASP, 6 runs (100 to 103 atoms): 258 to 512 s each on 16 vCPUs (AMD EPYC, Intel Xeon).", "r²SCAN response to a field in VASP, 4 runs (100 to 103 atoms): 1,171 to 2,415 s each on 16 vCPUs (AMD EPYC).", "r²SCAN+rVV10 force constants in VASP, 4 runs (100 to 103 atoms): 611 to 1,285 s each on 16 vCPUs (AMD EPYC, Intel Xeon).", "r²SCAN+rVV10 elastic constants in VASP, 6 runs (100 to 103 atoms): 787 to 1,436 s each on 16 vCPUs (AMD EPYC, Intel Xeon).", "HSE06 levels in VASP, 4 runs (100 to 103 atoms): 172 to 316 s each on 16 vCPUs (AMD EPYC, Intel Xeon).", "r²SCAN optical spectrum in VASP, 4 runs (100 to 103 atoms): 576 to 942 s each on 16 vCPUs (AMD EPYC, Intel Xeon)."]}